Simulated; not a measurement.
{"material": "amorphous AlN", "defect": "Ge in place of Al", "method": "These results are calculated by density functional theory, in the hybrid HSE06 unless a key names another functional. The film is modelled by 6 periodic cells, with no surface, which were chosen from 12 for a low energy and a wide gap. First the learned potential PET-MAD-S 1.6 quenched them from the melt at about 100 K/ps, with springs to keep hot anions from pairing. r²SCAN then aged each by keeping whichever of over 100 local disturbances lowered it, and r²SCAN+rVV10 relaxed it to zero stress. Plain r²SCAN then relaxed its atoms once more. Each site is a random Al atom of a cell. The film only relaxes about the defect, and isn't melted or annealed with it, so an impurity that was there during growth may be bonded otherwise. Our plane-wave PAW DFT code relaxed each charge at fixed volume and spin, first in r²SCAN (500 eV) from distorted starts and from the neighbouring charges' structures, and then in HSE06 (450 eV) from the best of those, at the k-point (¼, ¼, ¼), with Γ too for the band edges. Spin–orbit coupling and zero-point motion are left out. Charged cells have Kumagai and Oba's correction, and vertical levels that of Gake et al., both in our own code, with the film's dielectric constants from perturbation theory in r²SCAN, at Γ in one to three of its cells.", "known_error": "In our tests, mostly on vacancies, H and main-group guests in oxides and nitrides, a site's thermodynamic level in HSE06 moved by 0.05 eV in VASP at the same structures (root mean square), by 0.2 in a cell four times as large, and by 0.2 with 60% more starts, which moved a mean of six sites by 0.1. Most hardly moved, and a few by 1 eV or more. Those starts moved HSE06's vertical levels by 0.4 eV, and formation energies in both HSE06 and r²SCAN by 0.2, apart from two sites in Si₃N₄. Where we compared them, HSE06's gaps of such cells lay from about 1.5 eV under measured ones (SiO₂ and AlN) to about 1 over (Nb₂O₅), so whether a level near an edge is in a real film's gap isn't settled.", "check_against_measurements": "We found no measured level of an identified defect in an amorphous nitride. In HSE06, eleven vertical levels in amorphous oxides were 0.9 eV from measured absorption, photoemission and detrapping energies (root mean square), which misses our bar of 0.6, though an absorption also has the attraction that these leave out. The error in a change was 1.2 eV, against 2.1 for predicting none. HSE06's thermodynamic levels in two silicate glasses failed against redox potentials in melts: under 80% of pairs were in order, and changes were worse than predicting none. A melt compensates each charge and these cells don't, and the errors follow the defect's charge, by about 1 eV for each unit.", "definitions": "A level is the Fermi level at which two relaxed charges are equal in energy, whatever barrier lies between them. A vertical level keeps the atoms of its first charge, and has no attraction between electron and hole. Each method's edges are its own highest filled and lowest empty levels of the same cell with nothing added. They can be tail states, and they and the film's own traps can lie on the miscoordinated atoms that a fast quench leaves. U is the level at which a charge gains an electron less that at which it loses one. It is given only at sites where every carrier is on or beside the defect, and the spin on the Ge changes in both steps with no bond between anions made or broken, so its mean needn't be the difference of the mean levels. A carrier counts as spread if under about half of it lies in a sphere of 15 atoms' volume. So small a cell can't hold a shallow, hydrogen-like state. A state with no unpaired electron is spin-restricted. Each method has its own state of each charge, which is the lowest that it found, except that one with a spread carrier has to be 0.7 eV lower to count, and one with a carrier trapped elsewhere 0.5 eV. Charges that weren't tried can be lower, as the film itself can trap further carriers. A bond is any contact within 0.45 Å of the covalent radii's sum that no third atom bridges at over 80°. Formation energies have the Fermi level at the method's own valence edge, and exchange atoms with Ge and fcc Al. They leave out what the glass itself gained, where undoing the defect shows a gain. If the Ge held all the change, its formal valence would be the charge plus 3. An atom's spin or share is that in its Voronoi cell.", "charges_tried": ["+1", "0", "−1"], "site": "4 of 6", "place_angstrom": [3.05, 5.89, 10.3], "bonds_of_the_Al_that_was_there_in_r2scan": "N at 1.77, N at 1.78, N at 1.85 Å", "the_host_cells_atoms_by_number_of_bonds_in_r2scan": {"Al": {"3": 1, "4": 46, "5": 7}, "N": {"3": 2, "4": 48, "5": 4}}, "structure_before_relaxing_made_from_the_r2scan_host": {"lattice_angstrom": [[10.64, 0.032, 0.076], [0.032, 10.43, -0.013], [0.077, -0.012, 10.576]], "positions_angstrom": {"Al1": [0.08, 3.07, 1.51], "Al2": [3.07, 3.38, 2.06], "Al3": [7.61, 7.32, 9.14], "Al4": [1.9, 0.42, 2.37], "Al5": [6.91, 9.7, 7.5], "Al6": [1.07, 4.01, 9.24], "Al7": [10.5, 1.34, 9.67], "Al8": [6.31, 9.8, 10.33], "Al9": [8.02, 2.43, 0.24], "Al10": [1.27, 5.25, 1.97], "Al11": [1.9, 6.52, 4.48], "Al12": [4.07, 3.33, 9.37], "Al13": [9.0, 4.56, 8.73], "Al14": [5.57, 10.04, 2.49], "Al15": [0.2, 6.33, 6.88], "Al16": [3.34, 9.03, 0.44], "Al17": [6.84, 1.03, 5.59], "Al18": [6.19, 1.98, 8.67], "Al19": [9.83, 1.32, 5.18], "Al20": [0.32, 9.42, 4.92], "Al21": [7.14, 7.57, 1.67], "Al22": [8.48, 9.58, 3.5], "Al23": [8.55, 4.41, 5.58], "Al24": [6.03, 8.56, 4.52], "Al25": [3.07, 5.5, 7.19], "Al26": [9.64, 6.77, 3.81], "Al27": [3.93, 2.73, 6.53], "Al28": [3.9, 0.07, 8.43], "Al29": [5.58, 2.26, 0.91], "Al30": [10.1, 0.77, 2.19], "Al31": [7.27, 4.97, 2.44], "Al32": [9.98, 9.31, 7.76], "Al33": [0.58, 8.18, 1.86], "Al34": [7.62, 2.28, 3.06], "Al35": [5.61, 3.94, 4.78], "Al36": [4.65, 7.67, 8.6], "Al37": [6.13, 4.9, 7.8], "Al38": [1.31, 8.48, 9.44], "Al39": [6.55, 5.11, 10.47], "Al40": [1.56, 1.09, 7.09], "Al41": [4.76, 6.52, 5.56], "Al42": [9.36, 9.02, 0.22], "Al43": [3.12, 8.49, 3.56], "Al44": [0.72, 3.85, 6.39], "Al45": [4.42, 5.67, 2.53], "Al46": [8.21, 7.48, 5.93], "Al47": [4.45, 10.44, 5.56], "Al48": [2.36, 1.4, 10.29], "Al49": [4.65, 2.03, 3.53], "Al50": [9.65, 6.08, 0.57], "Al51": [1.67, 2.32, 4.13], "Al52": [2.36, 8.47, 6.65], "Al53": [8.63, 2.49, 7.47], "N54": [3.01, 5.25, 1.38], "N55": [9.71, 9.47, 2.03], "N56": [10.6, 0.18, 6.51], "N57": [4.95, 9.48, 0.95], "N58": [7.79, 4.22, 7.28], "N59": [4.72, 4.62, 6.38], "N60": [1.64, 5.47, 5.97], "N61": [10.68, 4.83, 8.02], "N62": [0.83, 1.36, 0.94], "N63": [3.75, 7.24, 6.98], "N64": [3.74, 6.7, 3.94], "N65": [1.8, 8.37, 4.89], "N66": [5.96, 6.11, 1.59], "N67": [8.29, 8.37, 7.62], "N68": [3.0, 1.65, 3.05], "N69": [4.53, 3.91, 3.27], "N70": [0.29, 4.58, 0.42], "N71": [9.78, 2.97, 5.95], "N72": [6.18, 9.81, 5.86], "N73": [5.14, 1.95, 5.31], "N74": [9.07, 2.22, 1.83], "N75": [2.22, 9.07, 2.0], "N76": [7.67, 8.48, 10.61], "N77": [9.43, 6.05, 5.59], "N78": [1.22, 3.64, 2.88], "N79": [6.49, 6.97, 5.33], "N80": [6.93, 3.66, 1.12], "N81": [2.08, 2.57, 5.98], "N82": [2.85, 4.7, 8.9], "N83": [5.98, 6.44, 8.87], "N84": [4.34, 1.9, 8.16], "N85": [7.38, 3.95, 4.11], "N86": [0.79, 7.99, 7.64], "N87": [1.35, 2.11, 8.81], "N88": [9.18, 2.68, 9.31], "N89": [6.01, 1.41, 2.54], "N90": [8.37, 5.76, 9.91], "N91": [7.35, 1.2, 7.38], "N92": [10.2, 10.01, 9.45], "N93": [0.72, 6.65, 3.0], "N94": [8.64, 6.3, 2.25], "N95": [5.84, 3.79, 9.25], "N96": [2.64, 10.11, 9.72], "N97": [5.47, 9.42, 8.65], "N98": [0.48, 0.73, 3.77], "N99": [3.13, 7.59, 9.82], "N100": [10.71, 7.64, 0.24], "N101": [6.7, 1.21, 10.29], "N102": [3.04, 10.24, 6.79], "N103": [3.68, 2.52, 0.43], "N104": [9.35, 8.5, 4.69], "N105": [8.22, 0.94, 4.32], "N106": [6.93, 8.87, 2.96], "N107": [4.47, 9.58, 3.95], "Ge108": [3.05, 5.89, 10.3]}}, "gap_in_hse06_ev": 3.6, "gap_in_r2scan_ev": 2.86, "levels": [{"charges": "+1/0", "above_valence_edge_in_hse06_ev": 1.98, "below_conduction_edge_in_hse06_ev": 1.62, "above_valence_edge_in_r2scan_ev": 1.32}, {"charges": "0/−1", "above_valence_edge_in_hse06_ev": 2.13, "below_conduction_edge_in_hse06_ev": 1.47, "above_valence_edge_in_r2scan_ev": 1.57}], "vertical_levels": [{"from_charge": "+1", "to_charge": "0", "above_valence_edge_in_hse06_ev": 3.55, "below_conduction_edge_in_hse06_ev": 0.06}, {"from_charge": "0", "to_charge": "+1", "above_valence_edge_in_hse06_ev": 0.77, "below_conduction_edge_in_hse06_ev": 2.83}, {"from_charge": "0", "to_charge": "−1", "above_valence_edge_in_hse06_ev": 3.32, "below_conduction_edge_in_hse06_ev": 0.28}, {"from_charge": "−1", "to_charge": "0", "above_valence_edge_in_hse06_ev": 1.08, "below_conduction_edge_in_hse06_ev": 2.53}], "u_by_charge_in_hse06_ev": {"0": 0.15}, "states_in_hse06": [{"charge": "+1", "unpaired_electrons": 0, "lowest_of_the_charges_tried_at_fermi_levels": "below 1.98 eV", "formation_energy_in_r2scan_ev": 1.94, "correction_included_in_hse06_ev": 0.27, "bonds_of_the_added_Ge": "N at 1.74, N at 1.77, N at 1.83 Å", "unpaired_electrons_tried_in_either_method": [0], "starts": {"HSE06": 1, "r²SCAN": 7}, "largest_force_ev_per_angstrom": 0.047, "relaxed_positions_of_atoms_that_moved_over_0.15_angstrom": {"Al38": [1.18, 8.61, 9.44]}}, {"charge": "0", "unpaired_electrons": 1, "carriers": "on or beside the defect", "lowest_of_the_charges_tried_at_fermi_levels": "above 1.98 eV and below 2.13 eV", "formation_energy_in_r2scan_ev": 3.26, "bonds_of_the_added_Ge": "N at 1.82, N at 1.83, N at 1.95 Å", "atoms_with_most_spin": [{"atom": "Ge108", "spin": 0.43}], "unpaired_electrons_tried_in_either_method": [1], "starts": {"HSE06": 1, "r²SCAN": 11}, "largest_force_ev_per_angstrom": 0.05, "relaxed_positions_of_atoms_that_moved_over_0.15_angstrom": {"Ge108": [3.54, 5.83, 10.32]}}, {"charge": "−1", "unpaired_electrons": 0, "carriers": "on or beside the defect", "lowest_of_the_charges_tried_at_fermi_levels": "above 2.13 eV", "formation_energy_in_r2scan_ev": 4.83, "correction_included_in_hse06_ev": 0.1, "bonds_of_the_added_Ge": "N at 1.87, N at 1.89, N at 2.10, Al at 2.65 Å", "unpaired_electrons_tried_in_either_method": [0, 2], "starts": {"HSE06": 1, "r²SCAN": 19}, "largest_force_ev_per_angstrom": 0.022, "relaxed_positions_of_atoms_that_moved_over_0.15_angstrom": {"Al38": [1.44, 8.24, 9.46], "Al39": [6.34, 5.12, 10.45], "N83": [6.06, 6.47, 8.72], "N92": [10.03, 10.1, 9.45], "N99": [3.23, 7.48, 9.89], "Ge108": [3.76, 5.73, 10.39]}}]}